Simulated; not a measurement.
{"formula": "Ba2CaPtO6", "space_group": "Fm-3m", "property": "band gap", "method": {"name": "HSE06, without phonons or spin–orbit coupling", "program": "dft", "known_error": "In our one test on a magnet of a 4d or 5d metal HSE06's gap was about 2 eV wider than the measured one, and in 44 magnetic insulators of 3d metals it missed by 0.7 eV on average."}, "notes": ["The least direct gap is taken within one spin.", "HSE06's band edges were sought on its k-mesh, at points where the ground state's bands lie at or near their edges, and where its own levels pointed to a narrower gap. So a place that symmetry doesn't fix is usually taken from those bands, and is only rough.", "HSE06 with spin–orbit coupling isn't set up here for magnets.", "Spin–orbit coupling, which is left out, may change this gap.", "Coordinates of k are in the reciprocal axes of the conventional cell.", "The remaining notes are on the crystal's structure and ground state.", "Without a U, r²SCAN can turn an insulating oxide or halide with moments into a metal.", "The magnetic orders were compared without spin–orbit coupling, which is strong on Pt, and can change which is lowest.", "r²SCAN can give a metal moments that are too large, or that the real one lacks, and can choose the wrong order."], "caution": "Some of these results are doubtful; see the notes after them.", "values": {"band_gap_eV": 0.8, "gap_type": "indirect", "valence_top_at": "near k = (0.6, 0.6, 0.2)", "conduction_bottom_at": "near k = (0.47, 0.2, 0.2)", "least_direct_gap_eV": 0.85, "least_direct_gap_at": "near k = (0.53, 0.27, 0.27)", "band_gap_with_spin_orbit_eV": null, "sizes_of_the_largest_moments_within_atomic_spheres_μB": {"Pt": 0.69, "O": 0.16}}, "structure": {"cell": {"a": 8.373}, "sites": [["Ba", "8c", 0.25, 0.25, 0.25], ["Ca", "4a", 0, 0, 0], ["Pt", "4b", 0.5, 0.5, 0.5], ["O", "24e", 0.268, 0, 0]], "relaxed_in": "r²SCAN", "starting_structure": "a calculated one from the Open Quantum Materials Database"}, "ground_state": {"method": "r²SCAN", "program": "dft", "energy_above_hull_meV_per_atom": 0, "band_gap_eV": 0.0, "band_gap_with_spin_orbit_eV": 0.0, "magnetic_order": "ferromagnetic"}, "notes_on_the_results": {"notes": ["Both edges belong to the minority spin.", "HSE06's state is the lower of two that were found with the d or f orbitals filled differently, by 14 meV per atom.", "HSE06 can hold up moments and open a false gap in a compound of a 4d or 5d metal that is really a metal, as many ruthenates and molybdates are.", "The structure was relaxed as a metal's, since r²SCAN leaves it no gap.", "The remaining notes are on the crystal's structure and ground state.", "By the formula's charges, its Pt has four 5d electrons, and in an octahedron spin–orbit coupling usually leaves such an ion with no moment (J = 0). So the real crystal may well have no moments on Pt, and no order of them. In our tests K₂OsBr₆ and Ba₂YIrO₆ kept their moments even with the coupling, though both are really non-magnetic (Warzanowski et al., doi:10.1103/PhysRevB.108.125120, 2023; and Hammerath et al., arXiv:1707.06027, 2017)."]}, "run_times": {"this_property": ["HSE06 single point with band energies, 5 runs (10 atoms, 5×5×5 k-mesh, spin-polarised): from 2.7 min (bands at 6 k-points) to 8.2 min (bands at 15 k-points) on 16 vCPUs (AMD EPYC), summing to 28 min.", "PBEsol+U single point, 4 runs (10 atoms, 16 k-points, spin-polarised): 3 to 6 s each on 4 vCPUs (AMD EPYC), summing to 18 s.", "PBEsol+U search for the lowest filling of the orbitals (10 atoms, 16 k-points, spin-polarised, light settings): 44 s on 4 vCPUs (AMD EPYC).", "Together these used 7.4 vCPU-hours."]}}